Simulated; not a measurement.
{"material": "amorphous P₅Te₄₉Se₄₆", "nominal_atomic_percent": {"P": 5.0, "Se": 46.0, "Te": 49.0}, "how_its_cells_were_made": "A learned potential (a NEP) cooled 6 melts of about 99 atoms (starting temperature 1200 K) at 0.7 K/ps, under 0.3 GPa, and another, PET-MAD, annealed them. VASP, in r²SCAN+rVV10 without spin, then relaxed each glass's atoms and volume at 0 K. The melts were cooled under a load, which was chosen to bring six trial glasses near their measured densities. So fast a quench leaves more disorder than a real glass has, and the composition may really crystallise or unmix.", "cell": "Number 5 of 6. One cell's values scatter about the glass's.", "atoms_in_the_cell": {"P": 4, "Se": 46, "Te": 49}, "structure": {"method": "A learned potential's quench, last relaxed in r²SCAN+rVV10 by our DFT code.", "cubic_cell_side_angstrom": 14.939, "positions_angstrom": {"P": [[7.3, 12.13, 14.05], [4.37, 14.63, 0.83], [14.77, 9.66, 12.74], [4.99, 6.5, 2.82]], "Se": [[13.54, 8.75, 7.01], [12.56, 6.66, 9.99], [6.28, 10.12, 10.3], [13.77, 11.47, 13.46], [3.6, 6.8, 12.27], [2.01, 9.88, 13.44], [9.06, 3.0, 4.76], [5.27, 7.14, 0.72], [14.83, 4.19, 3.42], [4.16, 10.27, 9.26], [0.04, 1.0, 4.34], [1.22, 4.07, 7.14], [14.3, 2.69, 11.42], [13.52, 7.72, 3.16], [10.47, 0.62, 2.6], [0.82, 11.34, 2.0], [3.78, 13.0, 14.18], [6.46, 14.65, 1.07], [1.89, 7.99, 6.94], [0.08, 9.19, 10.67], [13.12, 3.21, 9.48], [10.1, 14.09, 0.86], [8.19, 5.61, 13.12], [9.62, 0.37, 13.82], [4.25, 12.58, 3.63], [5.26, 11.26, 14.73], [3.64, 4.78, 3.02], [8.29, 1.71, 3.03], [6.98, 2.28, 13.71], [11.11, 14.49, 5.7], [9.31, 4.43, 9.85], [6.93, 6.11, 3.74], [6.5, 13.1, 12.05], [0.69, 3.45, 1.3], [9.8, 3.72, 0.88], [6.79, 4.88, 7.94], [5.18, 13.82, 8.2], [8.21, 10.08, 13.53], [7.8, 12.9, 4.28], [4.55, 4.74, 11.52], [7.39, 8.75, 8.76], [13.74, 8.04, 14.01], [3.53, 1.61, 14.69], [4.04, 8.43, 3.7], [8.17, 11.75, 2.21], [6.35, 1.86, 9.87]], "Te": [[1.34, 14.68, 12.13], [5.92, 6.55, 9.6], [13.81, 2.12, 0.11], [5.1, 1.39, 12.17], [1.91, 3.76, 11.21], [3.93, 14.82, 4.86], [13.97, 9.7, 4.63], [8.87, 12.44, 8.52], [10.29, 8.5, 5.86], [10.4, 6.83, 13.18], [12.6, 13.77, 11.2], [2.4, 6.05, 14.41], [4.63, 11.5, 7.06], [2.08, 11.34, 4.23], [7.74, 9.42, 5.6], [10.05, 8.18, 1.91], [8.8, 1.75, 10.44], [4.35, 8.21, 6.23], [10.72, 10.87, 13.48], [0.5, 11.91, 9.17], [10.58, 4.88, 3.71], [13.65, 14.07, 3.07], [7.43, 14.38, 7.14], [1.81, 9.17, 0.9], [10.37, 8.03, 9.75], [11.78, 1.05, 12.57], [8.83, 13.59, 11.13], [14.76, 14.51, 0.62], [14.84, 5.92, 13.14], [7.73, 5.49, 0.76], [10.5, 5.83, 6.34], [7.51, 9.32, 2.73], [1.77, 6.06, 8.62], [11.36, 10.53, 10.19], [2.7, 12.64, 10.82], [11.78, 5.14, 0.13], [10.11, 12.24, 5.27], [13.98, 0.82, 7.79], [11.75, 14.2, 8.38], [12.7, 11.14, 7.65], [0.9, 6.48, 3.29], [5.14, 4.44, 5.98], [0.82, 13.74, 7.09], [2.26, 1.17, 3.13], [11.49, 4.61, 11.12], [2.63, 1.27, 10.18], [5.39, 3.37, 0.46], [11.55, 10.27, 1.2], [3.37, 2.66, 7.14]]}}, "density": {"method": "The volume that VASP's r²SCAN+rVV10 gave after the learned potential's quench.", "known_error": "It was about 4% under the measured density in 32 chalcogenide glasses and films.", "g_per_cm3": 4.99}, "thermal_conductivity": {"method": "Calculated by the harmonic theory of Allen and Feldman, in r²SCAN+rVV10 without spin, by our plane-wave PAW DFT code. That relaxed the cell's atoms again at its volume, to 0.003 eV/Å, and found its force constants by perturbation theory, at 300 eV and Γ. They were interpolated to 4×4×4 wavevectors. The long-ranged forces of the Born charges are left out in this cell, where the filled and empty levels at that k-point, which may be a defect's, lie within 0.5 eV, and the levels there are smeared by 0.05 eV. A mode's diffusivity sums its couplings to the others by the heat flux, and we gave that sum's delta function a Gaussian's standard deviation of 0.28 meV, which is four spacings of the lower half of the modes. The modes have Bose–Einstein statistics, and the structure is frozen at every temperature. Anharmonicity, the long free paths of sound waves, any electrons' heat and a film's interfaces are left out.", "known_error": "It usually reads low, and it failed its check on changes. For about 35 chalcogenide glasses and films at room temperature, it gave a median of about 0.75 of the measured value, and 0.6 to 1.15 for eight in ten. Most bulk selenides read about 0.7, as did Ge₂Sb₂Te₅, the best-measured film, while one laboratory's films and two Te-rich glasses mostly read high. It followed the changes among bulk Ge–Ga–Se glasses, but among like tellurides it did worse than assuming none. Other temperatures are unchecked, and many such glasses soften or crystallise below 600 K.", "at_300_k_w_per_m_k": 0.132, "along_x_y_and_z_at_300_k_w_per_m_k": [0.134, 0.135, 0.128], "by_temperature_w_per_m_k": {"100 K": 0.126, "150 K": 0.13, "200 K": 0.131, "250 K": 0.132, "300 K": 0.132, "400 K": 0.133, "500 K": 0.133, "600 K": 0.133}}, "run_times": ["r²SCAN+rVV10 relaxation, perturbation theory and Allen–Feldman sums in our DFT code (99 atoms): 2,942 s on 16 vCPUs (AMD EPYC)."]}